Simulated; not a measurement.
{"series": "Al(CH3CH(CH2)CH3)(CH3)* → Al(CH3)* + CH3CH(CH2)CH3* (CH3CH(CH2)CH3 is isobutyl, C4H9), on the clean faces of conductors", "what_changes": "the face", "about": "These values are gathered from the members' own records, and the series may have further members that aren't given here. A pair of members is compared in the methods that have both. The methods disagree on it if two put it in opposite orders, each by more than any stated margin, and it's otherwise too close to tell if one is within that margin. Signs are counted likewise. A percentage is null where the mean size is within the margin. Agreement between methods doesn't show that they're right.", "quantities": [{"quantity": "the reaction's energy, in eV", "methods_and_checks": ["Plane-wave PAW DFT. rev-vdW-DF2 made the structures and vibrations, from starts that learned potentials proposed, and r²SCAN+rVV10, optB88-vdW and RPBE are single points on those structures. optB88-vdW is close kin to rev-vdW-DF2, so their agreement shows little, and RPBE has no dispersion, so it binds large fragments too weakly. A star marks what is adsorbed. Each fragment is alone in its cell on a clean face, where a film that grows is crowded and rough. Energies are electronic, with no zero-point energy unless they say so. Against 9 binding energies of H, O and small molecules on Ru, Rh and Ir, derived from measurements, the mean absolute error was 0.33 eV (29% of the mean size) in rev-vdW-DF2, 0.49 (43%) in r²SCAN+rVV10, 0.33 (29%) in optB88-vdW and 0.29 (25%) in RPBE. In rev-vdW-DF2, all of them were too strong. RPBE's error is mostly that of NH₃ and two alkanes, which it binds too weakly or not at all. In rev-vdW-DF2, 7 differences between them of over 0.2 eV (0.61 on average) were 25% off, and 100% had the right sign. So rev-vdW-DF2 missed our pass mark (0.2 eV and 25%, with differences under 50% off and 85% right in sign). Trends between faces are barely tested. No measured case had a halogen, a precursor or a large ligand, or was on Mo or a compound. In all 26 whole reactions that were checked against tabulated enthalpies (of metal halides, carbonyls and RuO₄), all four methods put the way from the gaseous precursor to the film too far uphill, by a mean 1.6 to 1.9 eV a molecule (47% to 57% of the mean size). Their spread doesn't show this error, and how it's shared among the steps is unknown."], "members": [{"member": "Al₃Ta(110)", "rev-vdW-DF2": 0.25, "r²SCAN+rVV10": 0.38, "optB88-vdW": 0.22, "RPBE": 0.07}, {"member": "Al₃Ti(110)", "rev-vdW-DF2": 0.01, "r²SCAN+rVV10": 0.05, "optB88-vdW": 0.03, "RPBE": -0.06}, {"member": "D0₂₃-ZrAl₃(110)", "rev-vdW-DF2": -0.14, "r²SCAN+rVV10": -0.15, "optB88-vdW": -0.14, "RPBE": -0.3}, {"member": "γ-TiAl(110)", "rev-vdW-DF2": -0.06, "r²SCAN+rVV10": 0.01, "optB88-vdW": -0.08, "RPBE": -0.21}], "agreement": {"margin": 0.05, "all methods but RPBE": {"on_each_member's_sign": {"agree": 2, "disagree": 0, "too_close_to_tell": 2}, "on_each_pair's_order": {"agree": 5, "disagree": 0, "too_close_to_tell": 1}}, "all methods": {"on_each_member's_sign": {"agree": 2, "disagree": 0, "too_close_to_tell": 2}, "on_each_pair's_order": {"agree": 5, "disagree": 0, "too_close_to_tell": 1}}, "r²SCAN+rVV10 against rev-vdW-DF2": {"on_each_member's_sign": {"agree": 2, "disagree": 0, "too_close_to_tell": 2}, "on_each_pair's_order": {"agree": 5, "disagree": 0, "too_close_to_tell": 1}, "mean_difference": 0.0575, "mean_absolute_difference_as_percent_of_the_mean_size": 54.3, "mean_absolute_difference_in_changes_between_members_as_percent_of_their_mean_size": 36.3}, "optB88-vdW against rev-vdW-DF2": {"on_each_member's_sign": {"agree": 3, "disagree": 0, "too_close_to_tell": 1}, "on_each_pair's_order": {"agree": 6, "disagree": 0}, "mean_difference": -0.0075, "mean_absolute_difference_as_percent_of_the_mean_size": 15.2, "mean_absolute_difference_in_changes_between_members_as_percent_of_their_mean_size": 13.7}, "RPBE against rev-vdW-DF2": {"on_each_member's_sign": {"agree": 3, "disagree": 0, "too_close_to_tell": 1}, "on_each_pair's_order": {"agree": 6, "disagree": 0}, "mean_difference": -0.14, "mean_absolute_difference_as_percent_of_the_mean_size": 121.7, "mean_absolute_difference_in_changes_between_members_as_percent_of_their_mean_size": 27.4}}}, {"quantity": "the barrier, as the rise from the reactants to the highest of them, the top and the products, in eV", "methods_and_checks": ["Plane-wave PAW DFT. rev-vdW-DF2 made the structures and vibrations, from starts that learned potentials proposed, and r²SCAN+rVV10, optB88-vdW and RPBE are single points on those structures. optB88-vdW is close kin to rev-vdW-DF2, so their agreement shows little, and RPBE has no dispersion, so it binds large fragments too weakly. A star marks what is adsorbed. Each fragment is alone in its cell on a clean face, where a film that grows is crowded and rough. Energies are electronic, with no zero-point energy unless they say so. Against 15 barriers of small molecules on Ru, Rh, Ir and NiAl, derived from measurements (three are those of functionals that match molecular beams, one of them RPBE), the mean absolute error was 0.41 eV (46% of the mean size) in rev-vdW-DF2, 0.50 (55%) in r²SCAN+rVV10, 0.35 (39%) in optB88-vdW and 0.16 (18%) in RPBE. On average rev-vdW-DF2 put the 7 from the gas 0.56 eV (77%) too low, the 5 splittings on the surface 0.29 eV (31%) too low and the 3 recombinations 0.28 eV (22%) too high. In rev-vdW-DF2, 29 differences between them of over 0.2 eV (0.87 on average) were 58% off, and 86% had the right sign. So rev-vdW-DF2 missed our pass mark (0.2 eV and 25%, with differences under 50% off and 85% right in sign). RPBE met it. Trends between faces are barely tested. No measured case had a halogen, a precursor or a large ligand, or was on Mo or a silicide. In all 26 whole reactions that were checked against tabulated enthalpies (of metal halides, carbonyls and RuO₄), all four methods put the way from the gaseous precursor to the film too far uphill, by a mean 1.6 to 1.9 eV a molecule (47% to 57% of the mean size). Their spread doesn't show this error, and how it's shared among the steps is unknown."], "members": [{"member": "Al₃Ta(110)", "note": "In DFT a rough band between a minimum of the reactants and one of the products showed no saddle above both, so the top is the highest minimum on it.", "rev-vdW-DF2": 0.25, "r²SCAN+rVV10": 0.38, "optB88-vdW": 0.22, "RPBE": 0.08}, {"member": "Al₃Ti(110)", "note": "On the lowest proposed path DFT found no saddle, and its start relaxed straight to the products.", "rev-vdW-DF2": 0.01, "r²SCAN+rVV10": 0.05, "RPBE": 0.12}, {"member": "D0₂₃-ZrAl₃(110)", "note": "On the lowest proposed path DFT found no saddle, and its start relaxed straight to the products.", "rev-vdW-DF2": 0.0, "r²SCAN+rVV10": 0.0, "optB88-vdW": 0.0, "RPBE": 0.0}, {"member": "γ-TiAl(110)", "note": "On the lowest proposed path DFT found no saddle, and its start relaxed straight to the products.", "r²SCAN+rVV10": 0.07, "optB88-vdW": 0.03, "RPBE": 0.07}]}]}